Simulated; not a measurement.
{"formula": "Mg2ZnF6", "space_group": "Pnnm", "property": "band gap", "method": {"name": "HSE06, without phonons or spin–orbit coupling, but for the values that name the coupling", "program": "dft"}, "notes": ["Coordinates of k are in the reciprocal axes of the conventional cell."], "structure": {"cell": {"a": 4.604, "b": 5.205, "c": 8.642}, "sites": [["Mg", "4e", 0, 0, 0.1838], ["Zn", "2c", 0, 0.5, 0], ["F", "4g", 0.2016, 0.1639, 0], ["F", "8h", 0.2352, 0.6731, 0.1721]], "relaxed_in": "r²SCAN", "starting_structure": "a calculated one from the Alexandria database"}, "values": {"band_gap_eV": 7.89, "gap_type": "indirect", "valence_top_at": "zone-boundary point k = (0.5, 0, 0.5)", "conduction_bottom_at": "Γ", "least_direct_gap_eV": 7.96, "least_direct_gap_at": "Γ", "band_gap_with_spin_orbit_eV": 7.89}, "ground_state": {"method": "r²SCAN", "program": "dft", "energy_above_hull_meV_per_atom": 45, "band_gap_eV": 6.14, "magnetic_order": "none"}, "notes_on_the_results": {"notes": ["Spin–orbit coupling doesn't change the gap in r²SCAN on this structure, and so is taken not to change HSE06's."], "on_the_method": {"known_error": "In our tests on 19 halides to which it gave over 6 eV, HSE06 was 2 eV narrower than the measured gap on average."}}, "run_times": {"this_property": ["HSE06 single point with band energies (18 atoms, 24 k-points, bands at 4 k-points): 21 s on 16 vCPUs (AMD EPYC).", "r²SCAN+SOC single point with band energies (18 atoms, 48 k-points, with a search for the band edges over many further k-points): 18 s on 16 vCPUs (AMD EPYC).", "Together these used 10 vCPU-minutes.", "Of these, the runs added for a study of the band edges with spin–orbit coupling (methods run: r²SCAN+SOC) used 4.8 vCPU-minutes.", "A calculation may also rest on runs that weren't added for it."]}}